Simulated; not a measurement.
{"formula": "BiCuOSe", "space_group": "P4/nmm", "property": "vacancy", "of": {"defect": "O vacancy", "charge": 0}, "method": {"name": "r²SCAN supercell, relaxed in a fixed cell", "program": "dft", "known_error": "In 25 pure metals the vacancy's energy was 0.3 eV from the measured one on average and up to 1.1 eV off, and O's in twelve oxides 0.8 eV and up to 1.9; no alloy or metallic compound was checked, and of magnetic compounds only two oxides, whose O vacancies were 0.3 and 0.9 eV too high."}, "notes": ["It is in a supercell of 64 atoms that repeats every 11.1 Å.", "In the compound the chemical potential of O is at most its element's, and wherever it is lower, the vacancy costs less by as much.", "Only the neutral defect was calculated, though in a crystal with a gap a charged one may cost less.", "The values leave out spin–orbit coupling.", "The remaining notes are on the crystal's structure and ground state.", "The ground state's two gaps alone don't show whether spin–orbit coupling has inverted the bands.", "r²SCAN puts Cu's and Ag's filled d levels too high, so such a compound's gap is typically 0.6 to 1.1 eV too narrow, and can close.", "With spin–orbit coupling a gap in r²SCAN is usually too narrow, unless the bands are inverted, so it needn't be nearer the real one than the gap without."], "values": {"formation_energy_with_its_atom_put_in_its_element_eV": 3.63, "the_same_with_no_atom_moved_eV": 3.68, "element_as": "O₂ molecules", "change_of_net_moment_muB": 0.0}, "structure": {"origin_choice": 2, "cell": {"a": 3.916, "c": 9.035}, "sites": [["Bi", "2c", 0.25, 0.25, 0.3612], ["Cu", "2a", 0.75, 0.25, 0], ["O", "2b", 0.75, 0.25, 0.5], ["Se", "2c", 0.25, 0.25, 0.8276]], "relaxed_in": "r²SCAN", "starting_structure": "a calculated one from the Materials Project"}, "ground_state": {"method": "r²SCAN", "program": "dft", "energy_above_hull_meV_per_atom": 0, "magnetic_order": "none"}, "notes_on_the_results": {"notes": ["Relaxing moves the nearest atoms: 4 Bi by 0.05 Å inwards; 4 O by 0.03 Å outwards.", "The crystal's gap in r²SCAN is 0.56 eV, and the vacancy leaves no level deep in it, and no free electrons or holes. Its filled levels lie in the valence band or near it, so any electrons that it frees lie that low, which doesn't rule out a deep donor.", "A learned potential (PET-OMat) gave DFT its first guess, and found no other low minimum by pushing the atoms around this vacancy."]}, "run_times": {"this_property": ["The learned potential PET-OMat, relaxations of a supercell with a vacancy (63 atoms, 1 defect position): 32 s on 16 vCPUs (Intel Xeon).", "r²SCAN relaxation in a fixed cell, 2 runs (2×2×2 k-mesh): 22 s (64 atoms, 4 steps) and 29 s (63 atoms, 5 steps) on 16 vCPUs (AMD EPYC).", "r²SCAN single point, 3 runs (63 atoms): from 25 s (2×2×2 k-mesh, spin-polarised) to 38 s (32 k-points) on 16 vCPUs (AMD EPYC), summing to 89 s.", "r²SCAN single point, 2 runs: 7 s (8 atoms, 64 k-points) and 38 s (63 atoms, 2×2×2 k-mesh) on 4 vCPUs (Intel Xeon).", "r²SCAN single point (8 atoms, 256 k-points): 6 s on 4 vCPUs (Intel Xeon).", "Together these used 49 vCPU-minutes.", "Its runs, timed or not, include those on the perfect crystal, but not any shared ones behind its element's energy."]}}